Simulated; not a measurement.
{"formula": "Ba2ZnTcO6", "space_group": "Fm-3m", "property": "electric field gradients and quadrupole couplings", "method": {"name": "r²SCAN", "program": "dft", "known_error": "In our tests on 74 crystals, none a known magnet or with a U, 83 quadrupole couplings lay typically 10% from the measured ones, but small ones can be far off, and in four salts with nearly degenerate d orbitals Fe's Mössbauer splittings were mostly 1.6 to 3 times too large."}, "notes": ["The gradients are for atoms at rest. Vzz is the tensor's principal value of largest size. A coupling is the size of eQVzz/h, for the isotope's tabulated quadrupole moment Q (Stone, IAEA, INDC(NDS)-0833, 2021).", "The gradients are those of the magnetic state, whose order, uneven filling of the orbitals or slight distortion can give a site a gradient or an asymmetry that the structure's symmetry forbids. Where it makes a site's atoms differ, the largest is given. An NQR line leaves out the hyperfine field of that order, which would split it.", "The remaining notes are on the crystal's structure and ground state.", "Without a U, r²SCAN can turn an insulating oxide or halide with moments into a metal.", "r²SCAN can give a metal moments that are too large, or that the real one lacks, and can choose the wrong order."], "caution": "The crystal's structure or ground state is in some doubt; see the notes after the results.", "values": {"sites": {"Ba": {"Vzz_1e21_V_per_m2": 0.0}, "Zn": {"Vzz_1e21_V_per_m2": 0.0}, "Tc": {"Vzz_1e21_V_per_m2": 0.0}, "O": {"Vzz_1e21_V_per_m2": 4.71, "asymmetry": 0.0, "Vzz_axis": "along ⟨100⟩ (along its bonds to Tc and Zn)", "isotope": "17O", "quadrupole_coupling_size_MHz": 2.92, "highest_NQR_line_MHz": 0.875}}}, "structure": {"cell": {"a": 8.08}, "sites": [["Ba", "8c", 0.25, 0.25, 0.25], ["Zn", "4a", 0, 0, 0], ["Tc", "4b", 0.5, 0.5, 0.5], ["O", "24e", 0.2621, 0, 0]], "relaxed_in": "r²SCAN", "starting_structure": "a calculated one from the Open Quantum Materials Database"}, "ground_state": {"method": "r²SCAN", "program": "dft", "energy_above_hull_meV_per_atom": 0, "magnetic_order": "ferromagnetic"}, "notes_on_the_results": {"notes": ["Among the atoms of O, Vzz lies along 3 different directions.", "By Löwdin's projections, O's p orbital along the axis of Vzz holds 1.60 electrons, and the two across it 1.68 each on average. These counts move charge from anions to cations, so they compare only between sites with like neighbours, and to about 0.03 electron. In our tests an imbalance of under 0.2 electron followed the gradient poorly.", "The remaining notes are on the crystal's structure and ground state.", "The Tc ions lie on a symmetry axis and, by a rough count from the net moment, may have their d level partly filled. Uniform strains that split it led to no clearly lower state, but no run started from a Jahn–Teller distortion that alternates from ion to ion. So r²SCAN could have missed a gap that needs such a distortion, or an order of the orbitals or charges."]}, "run_times": {"this_property": ["r²SCAN single point with electric field gradients (10 atoms, 15×15×15 k-mesh, spin-polarised): 18 s on 16 vCPUs (Intel Xeon).", "r²SCAN single point with electric field gradients (10 atoms, 11×11×11 k-mesh, spin-polarised): 53 s on 4 vCPUs (Intel Xeon).", "r²SCAN single point (10 atoms, 1,024 k-points, spin-polarised): 51 s on 4 vCPUs (Intel Xeon).", "Together these used 12 vCPU-minutes."]}}